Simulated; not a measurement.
{"film": "amorphous Ta₂O₅", "gas": "Ne", "method": "Plane-wave PAW DFT in VASP 6.6.1, at Γ, in fixed periodic cells with one neutral molecule or atom of the gas. The learned potential PET-MAD-S 1.6, with D3, proposed the sites and paths, and chose the optimiser's steps. Any structure here was then relaxed on r²SCAN+rVV10's own forces, with a cutoff of 400 eV and VASP's standard PAW datasets for most non-metals. Those settings also gave the vibrations, and leave multiple bonds such as N₂'s about 1% too long. Energies are single points at those structures, with more accurate datasets and a cutoff of 600 eV, in r²SCAN+rVV10, rev-vdW-DF2, PBE0-D3(BJ) and r²SCAN. The last lacks long-range dispersion, and any of them may prefer another site or path than the first's. Spin is assumed to be absent. Energies have no zero-point or thermal term, unless they say so.", "cells": "The film is modelled by 6 periodic cells, with no surface, which were chosen from 8 for a low energy and a wide gap. First the learned potential PET-MAD-S 1.6 quenched them from the melt at a median of about 70 K/ps, with springs to keep hot anions from pairing. r²SCAN, in an earlier build of our DFT code, then aged each by keeping whichever of over 100 local disturbances lowered it, and r²SCAN+rVV10 relaxed it to zero stress. This case tried 5 of them, with their atoms relaxed again in VASP.", "check_against_measurements": "This case has no verdict of its own. r²SCAN+rVV10's medians, with zero-point energy, were compared with measurements by marks that were set beforehand. For He, Ne, H₂, O₂, Ar and N₂ in plain, melt-quenched amorphous SiO₂ they're 0.07 eV from silica glass's heats of solution on average, and five bind too strongly. That passes the mark of 0.1 eV, but is 64% of their mean size, so it shows little more than that they're small. SiO₂ of ordinary density that was built by bond switching does the same.", "known_errors": "These are in r²SCAN+rVV10, with percentages of the values' mean size. A case's cells scatter by 0.12 eV (33%) on average, as a standard deviation, so a median of five is itself rough. In cells of 22 films, nearly all of light elements, eight k-points, relaxing at the final settings, or single points in a second code (our DFT code) each moved the value by at most 0.006 eV (under 2%) on average, as did eight copies of the cell with one molecule, in the learned potential. A harder search from another seed found a site more than 0.05 eV lower in 1 of 30 cells, by 0.38 eV (57% of that one).", "film_alone": {"atoms_in_a_cell": {"O": 75, "Ta": 30}, "density_g_per_cm3": 7.72, "median_gap_at_Γ_eV": {"r²SCAN+rVV10": 3.7, "rev-vdW-DF2": 3.28, "PBE0-D3(BJ)": 5.52, "r²SCAN": 3.71}}, "definitions": "A cell's energy of solution is that of moving one molecule or atom from the vacuum to the lowest site found in that cell, and is negative where it binds. The gas has to stay whole, with no new covalent bond, though it may bind to a metal's ion, and H₂O, NH₃, HF and H₂ to any cation. The potential relaxed it from dozens of starts in each cell, and r²SCAN+rVV10 from the lowest few of those. A real film also has rare sites that cells so small lack, which could hold the first of a gas more tightly. The gas's vibrations are harmonic, with the film held. One whose force constant is negative or under 0.05 eV/Å² is listed as soft, and is raised to that wherever it's used. The film's strain energy is that of its atoms as they stand, with the gas taken away, minus the relaxed film's. Two of the film's atoms count as bonded up to 0.33 Å beyond their covalent radii's sum, but not a metal to a metal, Si or Ge, nor two cations that only share an edge. A bond is listed as broken or made only if their distance also changes by more than 0.5 Å.", "cells_with_a_value": 5, "median_energy_of_solution_eV": {"r²SCAN+rVV10": -0.13, "rev-vdW-DF2": 0.0, "PBE0-D3(BJ)": 0.02, "r²SCAN": 0.01}, "methods_with_dispersion_agree": {"on_the_sign": false, "spread_eV": 0.15, "as_a_percent_of_r²SCAN+rVV10's": 115}, "r²SCAN+rVV10's_median_with_the_gas's_zero-point_energy_eV": -0.11, "by_cell": {"cell 1": {"energy_above_the_free_gas_eV": {"r²SCAN+rVV10": -0.13, "rev-vdW-DF2": 0.0, "PBE0-D3(BJ)": 0.02, "r²SCAN": 0.01}, "r²SCAN+rVV10": {"zero-point_energy_above_the_free_gas's_eV": 0.02, "gas's_wavenumbers_per_cm": [70, 80, 170], "nearest_contacts_Å": "Ne···O 2.66, Ne···O 2.70, Ne···O 2.74, Ne···O 2.88, Ne···O 3.07, Ne···O 3.08", "gas's_Bader_charge": -0.02, "from_its_centre_to_the_untouched_film's_nearest_atom_Å": 2.6, "film's_largest_move_Å": "O 0.06", "film's_strain_energy_eV": 0.01, "film's_bonds_changed": "none", "film's_atoms_within_4_Å_of_that_centre": "O -1.26 -1.94 -1.32; O 1.01 2.50 -0.06; O 0.26 1.23 2.44; O 2.75 -0.75 -0.45; O -2.25 0.56 -2.00; O 1.59 -1.35 2.27; O -1.57 2.56 0.90; O -0.38 -2.73 1.70; O 1.42 -1.70 -2.36; Ta -2.96 -0.90 -1.10; O -2.73 -1.90 0.58; O -2.60 0.53 2.14; O -0.64 2.63 -2.12; O 2.74 1.04 1.85; Ta 3.23 -0.89 1.26; Ta -1.44 -3.29 0.29; Ta -0.71 3.55 -0.40; O 2.26 1.02 -2.71; Ta -1.41 2.07 2.81; Ta 1.65 0.43 3.44; Ta -0.07 -2.80 -2.72; Ta 2.57 2.91 0.78"}}, "cell 2": {"energy_above_the_free_gas_eV": {"r²SCAN+rVV10": 0.0, "rev-vdW-DF2": 0.15, "PBE0-D3(BJ)": 0.15, "r²SCAN": 0.15}, "r²SCAN+rVV10": {"zero-point_energy_above_the_free_gas's_eV": 0.03, "gas's_wavenumbers_per_cm": [80, 140, 200], "nearest_contacts_Å": "Ne···O 2.49, Ne···O 2.62, Ne···O 2.63, Ne···O 2.67, Ne···O 2.78, Ne···O 2.95", "gas's_Bader_charge": -0.03, "from_its_centre_to_the_untouched_film's_nearest_atom_Å": 2.38, "film's_largest_move_Å": "O 0.12", "film's_strain_energy_eV": 0.03, "film's_bonds_changed": "none", "film's_atoms_within_4_Å_of_that_centre": "O -0.16 -2.34 0.83; O -2.24 1.08 -0.83; O -0.05 2.56 -0.61; O 2.41 1.11 0.38; O 0.90 -1.07 -2.41; O 0.81 0.47 2.79; O -2.51 -0.90 1.29; O 2.84 -1.11 -0.66; O -1.75 1.77 2.07; Ta 1.71 2.85 -0.02; Ta -2.14 -2.71 0.81; O 0.99 2.83 1.90; Ta 0.99 -2.80 2.17; O 2.54 -1.60 2.23; Ta -0.32 1.99 3.14; Ta -1.87 3.07 -1.13; O -3.16 -1.95 -0.90; Ta 3.63 0.59 -1.06; O 2.58 2.17 -1.82; O -1.72 -1.37 -3.23; Ta -0.01 -0.44 -3.91; Ta 2.51 -2.16 -2.18"}}, "cell 3": {"energy_above_the_free_gas_eV": {"r²SCAN+rVV10": -0.09, "rev-vdW-DF2": 0.05, "PBE0-D3(BJ)": 0.05, "r²SCAN": 0.05}, "r²SCAN+rVV10": {"zero-point_energy_above_the_free_gas's_eV": 0.02, "gas's_wavenumbers_per_cm": [80, 110, 160], "nearest_contacts_Å": "Ne···O 2.63, Ne···O 2.77, Ne···O 2.82, Ne···O 2.84, Ne···O 2.90, Ne···O 3.14", "gas's_Bader_charge": -0.03, "from_its_centre_to_the_untouched_film's_nearest_atom_Å": 2.55, "film's_largest_move_Å": "O 0.11", "film's_strain_energy_eV": 0.02, "film's_bonds_changed": "none", "film's_atoms_within_4_Å_of_that_centre": "O 0.02 0.64 2.55; O -1.03 -1.95 -1.69; O -1.76 1.58 -1.54; O 1.95 -1.93 -0.74; O 0.96 1.87 -1.99; O -2.06 2.12 1.07; Ta -0.52 1.12 -2.90; O 3.11 0.39 -0.47; O -1.08 -3.02 0.75; O 2.45 -0.52 2.15; O 0.53 -0.51 -3.28; Ta 0.71 -2.60 -2.13; Ta -0.99 2.20 2.57; O 0.36 -2.39 2.70; O -3.42 -1.22 -0.07; Ta 3.35 -1.38 0.47; Ta -2.44 -2.72 -0.63; Ta 0.99 -0.87 3.47; Ta 2.86 1.75 -1.61; O 0.35 3.35 1.92; O 2.50 3.04 -0.17"}}, "cell 4": {"energy_above_the_free_gas_eV": {"r²SCAN+rVV10": -0.14, "rev-vdW-DF2": -0.04, "PBE0-D3(BJ)": -0.04, "r²SCAN": -0.03}, "r²SCAN+rVV10": {"zero-point_energy_above_the_free_gas's_eV": 0.02, "gas's_wavenumbers_per_cm": [50, 80, 120], "nearest_contacts_Å": "Ne···O 2.83, Ne···O 2.86, Ne···O 2.88, Ne···O 2.89, Ne···O 2.91, Ne···O 3.07", "gas's_Bader_charge": -0.02, "from_its_centre_to_the_untouched_film's_nearest_atom_Å": 2.82, "film's_largest_move_Å": "O 0.05", "film's_strain_energy_eV": 0.0, "film's_bonds_changed": "none", "film's_atoms_within_4_Å_of_that_centre": "O 0.15 0.24 2.82; O -1.47 1.85 1.62; O 0.34 -1.89 -2.14; O 2.68 0.77 0.77; O -0.99 0.77 -2.62; O -2.12 -1.96 -1.06; Ta -1.41 -1.01 -2.62; O 2.14 -2.19 1.03; O -1.27 2.98 -1.01; Ta 3.44 -0.90 0.32; Ta -1.75 0.77 3.17; O -0.12 -3.72 -0.13; O 2.61 2.14 -1.57; Ta -2.34 3.14 0.57"}}, "cell 5": {"energy_above_the_free_gas_eV": {"r²SCAN+rVV10": -0.19, "rev-vdW-DF2": -0.14, "PBE0-D3(BJ)": -0.13, "r²SCAN": -0.08}, "r²SCAN+rVV10": {"zero-point_energy_above_the_free_gas's_eV": 0.01, "gas's_wavenumbers_per_cm": [30, 50, 50], "nearest_contacts_Å": "Ne···O 3.07, Ne···O 3.11, Ne···O 3.27, Ne···O 3.34, Ne···O 3.34, Ne···O 3.40", "gas's_Bader_charge": -0.01, "from_its_centre_to_the_untouched_film's_nearest_atom_Å": 3.07, "film's_largest_move_Å": "O 0.01", "film's_strain_energy_eV": 0.0, "film's_bonds_changed": "none", "film's_atoms_within_4_Å_of_that_centre": "O 1.72 0.58 -2.48; O -2.06 -1.03 -2.09; O 0.98 3.09 0.37; O -2.06 -2.25 1.36; O -3.30 0.42 0.33; O 2.81 -1.69 0.88; O 1.55 -2.56 -1.61; O 0.11 2.18 2.65; O 2.79 1.12 1.75; O -1.51 1.42 -2.80; O -2.28 2.91 -0.35; Ta 0.27 1.42 -3.44; O -1.27 -3.53 -0.72; Ta 1.79 2.71 2.06; O 3.80 0.41 -0.68; O 0.62 -3.76 0.88; Ta 2.20 -3.24 0.06; O 0.93 2.99 -2.42; Ta -3.71 -1.39 0.57"}}}, "run_times": ["r²SCAN+rVV10 relaxation and vibrations of the free gas, in VASP (1 atoms): 50 s on 16 vCPUs (AMD EPYC).", "single points in r²SCAN+rVV10, then rev-vdW-DF2, then r²SCAN, then PBE0-D3(BJ), in VASP, 16 runs (1 to 106 atoms): 209 to 5,095 s each on 16 vCPUs (AMD EPYC, Intel Xeon).", "r²SCAN+rVV10 relaxation of the film alone, in VASP, 10 runs (105 atoms): 457 to 2,772 s each on 16 vCPUs (AMD EPYC, Intel Xeon).", "the search for sites and paths with the learned potential PET-MAD-S 1.6, 5 runs (106 atoms): 902 to 2,962 s each on 16 vCPUs (AMD EPYC, Intel Xeon).", "r²SCAN+rVV10 relaxation of the gas at a site, in VASP, 15 runs (106 atoms): 189 to 1,575 s each on 16 vCPUs (AMD EPYC, Intel Xeon).", "r²SCAN+rVV10 search for the saddle at a top, in VASP, 18 runs (106 atoms): 567 to 4,182 s each on 16 vCPUs (AMD EPYC, Intel Xeon).", "r²SCAN+rVV10 relaxations from both sides of the highest top, in VASP, 5 runs (106 atoms): 2,070 to 6,286 s each on 16 vCPUs (AMD EPYC, Intel Xeon).", "single points in r²SCAN+rVV10, in VASP, 10 runs (105 atoms): 441 to 785 s each on 16 vCPUs (AMD EPYC, Intel Xeon).", "r²SCAN+rVV10 vibrations of the gas in the held film, in VASP, 10 runs (106 atoms): 492 to 1,281 s each on 16 vCPUs (AMD EPYC, Intel Xeon)."]}